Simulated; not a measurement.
{"formula": "FePd3As2", "space_group": "C2/m", "property": "Bader charges", "method": {"name": "r²SCAN, with Bader's analysis of the density", "program": "our DFT code", "known_error": "In our tests on over 100 crystals, our DFT code's and VASP's mean charges of an element differed by 0.01 e in the median, and by about 0.3 e at most, in perchlorates, where our DFT code's match a calculation with all the electrons."}, "notes": ["Sites are numbered by element in the order of the structure's list, and are given only where an element's atoms differ by 0.05 e or more.", "A Bader charge is not an oxidation state: in a salt it's usually smaller, and in an alloy it also counts how the atoms share the space.", "Our own script averages the atoms' charges, and gives any maximum of the density on a bond between two like atoms of a non-metal or metalloid to those atoms.", "Electrons between the atoms, as in an electride, count as an atom's unless the density has a maximum there.", "The remaining notes are on the crystal's structure and ground state.", "r²SCAN puts the magnetic metals Cr, Fe and Co too low in energy beside many of their compounds, so one that has been made can seem unstable, most of all where that element is among its competing phases.", "r²SCAN can give a metal moments that are too large, or that the real one lacks, and can choose the wrong order."], "values": {"mean_charges_e": {"Fe": 0.45, "Pd": -0.06, "As": -0.13}, "charges_of_unlike_sites_e": {"Pd1": -0.14, "Pd2": -0.03, "Pd3": -0.03}, "mean_basin_volumes_Å3": {"Fe": 10.4, "Pd": 16.6, "As": 15.9}}, "structure": {"cell": {"a": 13.177, "b": 5.383, "c": 5.62, "beta": 112.39}, "sites": [["Fe", "4g", 0, 0.2492, 0], ["Pd", "4h", 0, 0.2496, 0.5], ["Pd", "4i", 0.1785, 0, 0.925], ["Pd", "4i", 0.3185, 0, 0.6075], ["As", "4i", 0.1241, 0, 0.3294], ["As", "4i", 0.3785, 0, 0.1118]], "relaxed_in": "r²SCAN", "starting_structure": "a calculated one from the Alexandria database"}, "ground_state": {"method": "r²SCAN", "program": "our DFT code", "energy_above_hull_meV_per_atom": 45, "magnetic_order": "antiferromagnetic"}, "notes_on_the_results": {"notes": ["The remaining notes are on the crystal's structure and ground state.", "The crystal's relaxation began in space group Ibam with 12 atoms in the primitive cell, and didn't keep that symmetry."]}, "run_times": {"this_property": ["Our DFT code, r²SCAN single point with Bader charges (24 atoms, 240 k-points, spin-polarised): 2.1 min on 16 vCPUs (AMD EPYC)."]}}